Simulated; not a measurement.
{"formula": "TlInTe2", "space_group": "I4/mcm", "property": "relaxed structure and ground state", "method": {"name": "LDA", "program": "dft", "in_general": "The crystal is relaxed with density functional theory in a plane-wave PAW code, using LDA, the local density approximation, with spin. DFT starts from a learned potential's guess (PET-MAD or PET-OMat) where that lies near the starting structure, and from the starting structure too where the guess goes far. A few collinear magnetic orders are tried wherever a moment survives, and the relaxation keeps the starting symmetry unless such an order lowers it. All this is at 0 K, for perfectly ordered crystals, without zero-point energy, spin–orbit coupling, a Hubbard U or long-range dispersion forces.", "caveats": ["Its PAW files were made for PBE, and in tests two programs' LDA formation energies typically differed by 0.01 eV per atom, and by 0.02 in oxides."]}, "values": {"volume_Å3_per_atom": 30.24, "density_g_per_cm3": 7.89, "formation_energy_eV_per_atom": -0.311, "band_gap_eV": 0.0, "magnetic_order": "none"}, "structure": {"cell": {"a": 8.287, "c": 7.045}, "sites": [["Tl", "4a", 0, 0, 0.25], ["In", "4b", 0, 0.5, 0.25], ["Te", "8h", 0.1861, 0.6861, 0]], "relaxed_in": "LDA", "starting_structure": "a measured one from the Crystallography Open Database", "before_relaxation": {"space_group": "I4/mcm", "cell": {"a": 8.478, "c": 7.185}, "sites": [["Tl", "4a", 0, 0, 0.25], ["In", "4b", 0, 0.5, 0.25], ["Te", "8h", 0.18, 0.68, 0]]}}, "measured": ["Measured at an unlisted temperature: a = 8.478 Å and c = 7.185 Å (Banys et al., Materials Letters 9, 269, 1990; COD 1537729). The relaxed volume is 6.3% smaller. In the measured cell, the relaxed fractional coordinates put every atom within 0.08 Å of its measured place."], "notes_on_the_results": {"notes": ["Relaxed TlInTe₂: space group I4/mcm, 8 atoms in the primitive cell, 30.24 Å³ per atom, 7.89 g/cm³", "Neighbours: Tl has 8 Te at 3.50 Å and 2 Tl at 3.52 Å. In has 4 Te at 2.80 Å [InTe₄ tetrahedron, angles 102 to 113°]. Te has 2 In at 2.80 Å (78° apart) and 4 Tl at 3.50 Å. The shortest In–In distance is 3.52 Å.", "Formation energy: −0.311 eV per atom, from hcp Tl (space group P6_3/mmc), tetragonal In (space group I4/mmm) and trigonal Te (space group P3_121).", "Magnetism: no moments survive from a start with parallel spins.", "Band gap (LDA): none, or under 0.05 eV, as the valence and conduction bands touch or nearly do. They are at most 0.01 eV apart, and the search goes no further. The density of states at the Fermi level, averaged over about 0.1 eV, is under 0.02 per eV per atom."]}, "run_times": {"this_calculation": ["LDA single point, 3 runs (8 atoms): from 5 s (45 k-points, light settings) to 10 s (32 k-points, spin-polarised) on 4 vCPUs (Intel Xeon), summing to 22 s.", "LDA relaxation, 2 runs (8 atoms): 24 s (4×4×4 k-mesh, 6 steps) and 33 s (192 k-points, 4 steps) on 4 vCPUs (Intel Xeon).", "LDA single point with band energies, 3 runs (8 atoms, 5×5×5 k-mesh): from 6 s (bands at 27 k-points) to 10 s (bands at 60 k-points) on 4 vCPUs, summing to 22 s.", "LDA single point with band energies (8 atoms, 5×5×5 k-mesh, bands at 310 k-points): 18 s on 16 vCPUs (Intel Xeon).", "Together these used 12 vCPU-minutes."]}}